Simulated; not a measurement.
{"series": "elimination from an adsorbed fragment, as the face changes (reaction: AsH₂* + H* → AsH* + H₂(g); crystal: Ge; cover of the other sites: H)", "what_changes": "the face", "about": "These values are gathered from the members' own records, and the series may have further members that aren't given here. A pair of members is compared in the methods that have both. The methods disagree on it if two put it in opposite orders, each by more than any stated margin, and it's otherwise too close to tell if one is within that margin. Signs are counted likewise. A percentage is null where the mean size is within the margin. Agreement between methods doesn't show that they're right.", "quantities": [{"quantity": "the barrier from the lowest earlier minimum on the surface to the saddle, in eV", "methods_and_checks": ["Plane-wave PAW DFT on slabs in the DFT code, with no zero-point terms. A learned potential proposed the structures, r²SCAN+rVV10 converged them, and any other method is a single point on those. This sort of step hasn't been checked against measurements. Where 17 of our saddles' energies from the gas were set against experiments, mostly for small molecules on silicon and metals, r²SCAN+rVV10 was off by 0.38 eV on average (70% of their mean size), and too low in 16. On the same structures the error was 0.30 eV (55%) in rev-vdW-DF2, 0.28 eV (51%) in RPBE. RPBE has no dispersion term, so can put a state that dispersion binds, as it does a large adsorbed molecule, far too high. The methods' agreement is therefore also counted without it."], "members": [{"member": "(001)-2×1, at the two atoms of one dimer (Ge–AsH₂ and Ge–H)", "note": "Its own record lists a doubt.", "r²SCAN+rVV10": 1.74, "HSE06-D3(BJ)": 1.8, "rev-vdW-DF2": 1.46, "RPBE": 1.51}, {"member": "(110), at two bonded surface atoms (Ge–AsH₂ and Ge–H)", "note": "Its own record lists a doubt.", "r²SCAN+rVV10": 1.73, "HSE06-D3(BJ)": 1.81, "rev-vdW-DF2": 1.44, "RPBE": 1.5}], "agreement": {"margin": 0.03, "all methods but RPBE": {"on_each_member's_sign": {"agree": 2, "disagree": 0}, "on_each_pair's_order": {"agree": 0, "disagree": 0, "too_close_to_tell": 1}}, "all methods": {"on_each_member's_sign": {"agree": 2, "disagree": 0}, "on_each_pair's_order": {"agree": 0, "disagree": 0, "too_close_to_tell": 1}}, "HSE06-D3(BJ) against r²SCAN+rVV10": {"on_each_member's_sign": {"agree": 2, "disagree": 0}, "on_each_pair's_order": {"agree": 0, "disagree": 0, "too_close_to_tell": 1}, "mean_difference": 0.07, "mean_absolute_difference_as_percent_of_the_mean_size": 4.0, "mean_absolute_difference_in_changes_between_members_as_percent_of_their_mean_size": null}, "rev-vdW-DF2 against r²SCAN+rVV10": {"on_each_member's_sign": {"agree": 2, "disagree": 0}, "on_each_pair's_order": {"agree": 0, "disagree": 0, "too_close_to_tell": 1}, "mean_difference": -0.285, "mean_absolute_difference_as_percent_of_the_mean_size": 16.4, "mean_absolute_difference_in_changes_between_members_as_percent_of_their_mean_size": null}, "RPBE against r²SCAN+rVV10": {"on_each_member's_sign": {"agree": 2, "disagree": 0}, "on_each_pair's_order": {"agree": 0, "disagree": 0, "too_close_to_tell": 1}, "mean_difference": -0.23, "mean_absolute_difference_as_percent_of_the_mean_size": 13.3, "mean_absolute_difference_in_changes_between_members_as_percent_of_their_mean_size": null}}}, {"quantity": "the largest rise on the whole way from the reactants to the products, any desorption included, in eV", "methods_and_checks": ["Plane-wave PAW DFT on slabs in the DFT code, with no zero-point terms. A learned potential proposed the structures, r²SCAN+rVV10 converged them, and any other method is a single point on those. This sort of step hasn't been checked against measurements. Where 17 of our saddles' energies from the gas were set against experiments, mostly for small molecules on silicon and metals, r²SCAN+rVV10 was off by 0.38 eV on average (70% of their mean size), and too low in 16. On the same structures the error was 0.30 eV (55%) in rev-vdW-DF2, 0.28 eV (51%) in RPBE. RPBE has no dispersion term, so can put a state that dispersion binds, as it does a large adsorbed molecule, far too high. The methods' agreement is therefore also counted without it."], "members": [{"member": "(001)-2×1, at the two atoms of one dimer (Ge–AsH₂ and Ge–H)", "note": "Its own record lists a doubt.", "r²SCAN+rVV10": 1.74, "HSE06-D3(BJ)": 1.8, "rev-vdW-DF2": 1.56, "RPBE": 1.51}, {"member": "(110), at two bonded surface atoms (Ge–AsH₂ and Ge–H)", "note": "Its own record lists a doubt.", "r²SCAN+rVV10": 1.73, "HSE06-D3(BJ)": 1.81, "rev-vdW-DF2": 1.55, "RPBE": 1.5}], "agreement": {"margin": 0.03, "all methods but RPBE": {"on_each_member's_sign": {"agree": 2, "disagree": 0}, "on_each_pair's_order": {"agree": 0, "disagree": 0, "too_close_to_tell": 1}}, "all methods": {"on_each_member's_sign": {"agree": 2, "disagree": 0}, "on_each_pair's_order": {"agree": 0, "disagree": 0, "too_close_to_tell": 1}}, "HSE06-D3(BJ) against r²SCAN+rVV10": {"on_each_member's_sign": {"agree": 2, "disagree": 0}, "on_each_pair's_order": {"agree": 0, "disagree": 0, "too_close_to_tell": 1}, "mean_difference": 0.07, "mean_absolute_difference_as_percent_of_the_mean_size": 4.0, "mean_absolute_difference_in_changes_between_members_as_percent_of_their_mean_size": null}, "rev-vdW-DF2 against r²SCAN+rVV10": {"on_each_member's_sign": {"agree": 2, "disagree": 0}, "on_each_pair's_order": {"agree": 0, "disagree": 0, "too_close_to_tell": 1}, "mean_difference": -0.18, "mean_absolute_difference_as_percent_of_the_mean_size": 10.4, "mean_absolute_difference_in_changes_between_members_as_percent_of_their_mean_size": null}, "RPBE against r²SCAN+rVV10": {"on_each_member's_sign": {"agree": 2, "disagree": 0}, "on_each_pair's_order": {"agree": 0, "disagree": 0, "too_close_to_tell": 1}, "mean_difference": -0.23, "mean_absolute_difference_as_percent_of_the_mean_size": 13.3, "mean_absolute_difference_in_changes_between_members_as_percent_of_their_mean_size": null}}}, {"quantity": "the reaction energy, in eV", "methods_and_checks": ["Plane-wave PAW DFT on slabs in the DFT code, with no zero-point terms. A learned potential proposed the structures, r²SCAN+rVV10 converged them, and any other method is a single point on those. This sort of step hasn't been checked against measurements. Where 17 of our saddles' energies from the gas were set against experiments, mostly for small molecules on silicon and metals, r²SCAN+rVV10 was off by 0.38 eV on average (70% of their mean size), and too low in 16. On the same structures the error was 0.30 eV (55%) in rev-vdW-DF2, 0.28 eV (51%) in RPBE. RPBE has no dispersion term, so can put a state that dispersion binds, as it does a large adsorbed molecule, far too high. The methods' agreement is therefore also counted without it."], "members": [{"member": "(001)-2×1, at the two atoms of one dimer (Ge–AsH₂ and Ge–H)", "note": "Its own record lists a doubt.", "r²SCAN+rVV10": 0.82, "HSE06-D3(BJ)": 0.9, "rev-vdW-DF2": 0.69, "RPBE": 0.66}, {"member": "(110), at two bonded surface atoms (Ge–AsH₂ and Ge–H)", "note": "Its own record lists a doubt.", "r²SCAN+rVV10": 1.28, "HSE06-D3(BJ)": 1.39, "rev-vdW-DF2": 1.15, "RPBE": 1.03}], "agreement": {"margin": 0.03, "all methods but RPBE": {"on_each_member's_sign": {"agree": 2, "disagree": 0}, "on_each_pair's_order": {"agree": 1, "disagree": 0}}, "all methods": {"on_each_member's_sign": {"agree": 2, "disagree": 0}, "on_each_pair's_order": {"agree": 1, "disagree": 0}}, "HSE06-D3(BJ) against r²SCAN+rVV10": {"on_each_member's_sign": {"agree": 2, "disagree": 0}, "on_each_pair's_order": {"agree": 1, "disagree": 0}, "mean_difference": 0.095, "mean_absolute_difference_as_percent_of_the_mean_size": 9.0, "mean_absolute_difference_in_changes_between_members_as_percent_of_their_mean_size": 6.5}, "rev-vdW-DF2 against r²SCAN+rVV10": {"on_each_member's_sign": {"agree": 2, "disagree": 0}, "on_each_pair's_order": {"agree": 1, "disagree": 0}, "mean_difference": -0.13, "mean_absolute_difference_as_percent_of_the_mean_size": 12.4, "mean_absolute_difference_in_changes_between_members_as_percent_of_their_mean_size": 0.0}, "RPBE against r²SCAN+rVV10": {"on_each_member's_sign": {"agree": 2, "disagree": 0}, "on_each_pair's_order": {"agree": 1, "disagree": 0}, "mean_difference": -0.205, "mean_absolute_difference_as_percent_of_the_mean_size": 19.5, "mean_absolute_difference_in_changes_between_members_as_percent_of_their_mean_size": 19.6}}}]}